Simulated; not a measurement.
{"formula": "La2Pt3Ga2", "space_group": "Cmcm", "property": "electric field gradients and quadrupole couplings", "method": {"name": "r²SCAN", "program": "dft", "known_error": "These runs use's own PAW data, which differ from the ground state's."}, "notes": ["The gradients are for atoms at rest. Vzz is the tensor's principal value of largest size. A coupling is the size of eQVzz/h, for the isotope's tabulated quadrupole moment Q (Stone, IAEA, INDC(NDS)-0833, 2021). A site's number counts its element's sites in the structure's order.", "Spin–orbit coupling is left out, which can move the gradients at and beside Pt. In our tests it moved some heavy elements' by next to nothing, and Bi's in Bi₂Se₃ by over half."], "caution": "Some of these results are doubtful; see the notes after them.", "structure": {"cell": {"a": 4.14, "b": 19.302, "c": 7.447}, "sites": [["La", "4c", 0, 0.0619, 0.25], ["La", "4c", 0, 0.8535, 0.25], ["Pt", "4c", 0, 0.2281, 0.25], ["Pt", "8f", 0, 0.4321, 0.0339], ["Ga", "8f", 0, 0.3031, 0.5559]], "relaxed_in": "r²SCAN", "starting_structure": "a calculated one from the Alexandria database"}, "values": {"sites": {"La1": {"Vzz_1e21_V_per_m2": 3.59, "asymmetry": 0.65, "isotope": "139La", "quadrupole_coupling_size_MHz": 17.9, "highest_NQR_line_MHz": 3.67}, "La2": {"Vzz_1e21_V_per_m2": -12.2, "asymmetry": 0.07, "isotope": "139La", "quadrupole_coupling_size_MHz": 60.5, "highest_NQR_line_MHz": 13.0}, "Pt1": {"Vzz_1e21_V_per_m2": 20.3, "asymmetry": 0.25, "Vzz_axis": "along b"}, "Pt2": {"Vzz_1e21_V_per_m2": -50.1, "asymmetry": 0.35, "Vzz_axis": "towards a neighbouring Ga"}, "Ga": {"Vzz_1e21_V_per_m2": 4.07, "asymmetry": 0.98, "isotope": "69Ga", "quadrupole_coupling_size_MHz": 16.8, "highest_NQR_line_MHz": 9.66}}}, "ground_state": {"method": "r²SCAN", "program": "dft", "energy_above_hull_meV_per_atom": 0, "magnetic_order": "none"}, "notes_on_the_results": {"notes": ["By Löwdin's projections in the DFT code, Pt1's d orbitals hold 9.00 electrons, and dxy + dx²−y² − (dxz + dyz)/2 − dz² is −0.10, with z along the axis of Vzz; Pt2's d orbitals hold 9.02 electrons, and dxy + dx²−y² − (dxz + dyz)/2 − dz² is +0.06, with z along the axis of Vzz. These counts move charge from anions to cations, so they compare only between sites with like neighbours, and to about 0.03 electron. A positive imbalance makes Vzz more positive, but uneven p orbitals, which aren't counted, often outweigh it.", "The gradient at Pt1 and Pt2 is what is left of large parts that cancel.", "At La1, La2 and Ga, a coarser mesh of k-points may change the gradient by up to a quarter, or by 0.04 × 10²¹ V/m² where it is small.", "We haven't compared a gradient at Pt1 and Pt2 with measurement, so the known error doesn't cover it.", "Where the asymmetry is near 1, Vzz's sign and axis say little."]}, "run_times": {"this_property": ["r²SCAN single point with electric field gradients (14 atoms, 756 k-points): 2.0 min on 4 vCPUs (Intel Xeon).", "r²SCAN single point with electric field gradients on a coarser k-mesh as a check (14 atoms, 320 k-points): 2.5 min on 4 vCPUs (Intel Xeon).", "r²SCAN single point (14 atoms, 320 k-points): 21 s on 16 vCPUs (AMD EPYC).", "Together these used 24 vCPU-minutes."]}}